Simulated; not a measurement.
{"formula": "Cs2LiInAs2", "space_group": "Ibam", "property": "spin–orbit splittings at the band edges", "method": {"name": "r²SCAN with spin–orbit coupling", "program": "dft", "known_error": "In our tests on 11 semiconductors with no atom heavier than tellurium, r²SCAN's split-off energies were typically 5% under the measured ones (in Carrier and Wei, arXiv:cond-mat/0403409), while its gaps are usually too narrow, and its spin splittings have had only one test against measurement (Sakano et al., arXiv:1205.3005)."}, "notes": ["The bands, and so the gap, were made self-consistent with spin–orbit coupling, with no atom moved.", "The crystal has an inversion, which with time reversal keeps every level twofold, so no band's spins are split.", "Coordinates of k are in the reciprocal axes of the conventional cell.", "The remaining notes are on the crystal's structure and ground state.", "The gap in r²SCAN+rVV10 is typically 20 to 30% too narrow, by our tests."], "caution": "The crystal's structure or ground state is in some doubt; see the notes after the results.", "structure": {"cell": {"a": 6.605, "b": 16.708, "c": 6.664}, "sites": [["Cs", "8j", 0.2334, 0.176, 0], ["Li", "4a", 0, 0, 0.25], ["In", "4b", 0.5, 0, 0.25], ["As", "8j", 0.2377, 0.4128, 0]], "relaxed_in": "r²SCAN+rVV10", "starting_structure": "a calculated one, made by putting other elements into a structure from the Materials Project or the Crystallography Open Database and relaxing it with the learned potential PET-OMat"}, "values": {"r²SCAN_gap_without_the_coupling_eV": 1.34, "r²SCAN_gap_with_the_coupling_eV": 1.28, "valence_top_at": "zone-boundary point k = (0, 1, 0)", "conduction_bottom_at": "Γ", "valence_spin_splitting_meV": 0, "valence_spin_splitting_coefficient_α_eV_Å": 0, "conduction_spin_splitting_meV": 0, "conduction_spin_splitting_coefficient_α_eV_Å": 0}, "ground_state": {"method": "r²SCAN+rVV10", "program": "dft", "energy_above_hull_meV_per_atom": 8, "magnetic_order": "none"}, "notes_on_the_results": {"notes": ["Without the coupling, neither edge is a threefold level that lies clear of the other bands, so no split-off energy is given.", "The remaining notes are on the crystal's structure and ground state.", "The crystal lies 8 meV per atom above another structure of this formula, one built by analogy with a form of K₂LiInAs₂, in space group Cmce."]}, "run_times": {"this_property": ["r²SCAN single point, 2 runs (12 atoms): 20 s (32 k-points) and 32 s (120 k-points) on 4 vCPUs (Intel Xeon).", "r²SCAN single point with band energies (12 atoms, 32 k-points, bands at 60 k-points): 14 s on 16 vCPUs (Intel Xeon).", "r²SCAN single point with band energies (12 atoms, 32 k-points, bands at 16 k-points): 24 s on 4 vCPUs (Intel Xeon).", "r²SCAN+SOC single point with band energies (12 atoms, 32 k-points, with a search for the band edges over many further k-points): 11 s on 16 vCPUs (AMD EPYC).", "Together these used 12 vCPU-minutes."]}}